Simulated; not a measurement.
{"formula": "C4H8CdO6", "space_group": "P2_1/c", "property": "point defect", "of": {"defect": "H vacancy", "site": ["H", "4e", 0.0209, 0.1078, 0.4009]}, "method": {"name": "r²SCAN+rVV10 supercell at one k-point, searched from several starting structures in PBEsol, corrected for its size, and set against HSE06's band edges", "program": "VASP 6.6.1, with our DFT code for the band edges and the permittivity, and pydefect 0.10.1 for the correction"}, "notes": ["Only the nearest neighbours are listed, so longer bonds may be left out.", "The remaining notes are on the crystal's structure and ground state.", "The gap in r²SCAN+rVV10 is typically 20 to 30% too narrow, by our tests."], "caution": "Some of these results are doubtful; see the notes after them.", "structure": {"cell": {"a": 7.572, "b": 12.256, "c": 7.812, "beta": 91.34}, "sites": [["Cd", "4e", 0.1746, 0.0907, 0.0783], ["H", "4e", 0.0377, 0.0052, 0.6751], ["H", "4e", 0.0209, 0.1078, 0.4009], ["H", "4e", 0.2406, 0.6239, 0.2318], ["H", "4e", 0.2957, 0.1635, 0.7611], ["H", "4e", 0.3169, 0.6753, 0.7585], ["H", "4e", 0.3652, 0.0444, 0.7913], ["H", "4e", 0.347, 0.6174, 0.037], ["H", "4e", 0.4165, 0.6795, 0.5615], ["C", "4e", 0.1375, 0.691, 0.5516], ["C", "4e", 0.3132, 0.7183, 0.6355], ["C", "4e", 0.3465, 0.661, 0.1595], ["C", "4e", 0.4838, 0.1338, 0.2459], ["O", "4e", 0.0211, 0.7391, 0.0195], ["O", "4e", 0.0635, 0.0428, 0.3404], ["O", "4e", 0.1124, 0.5907, 0.5135], ["O", "4e", 0.2572, 0.0905, 0.7963], ["O", "4e", 0.3708, 0.2073, 0.21], ["O", "4e", 0.4581, 0.0363, 0.1995]], "relaxed_in": "r²SCAN+rVV10", "starting_structure": "a measured one from the Crystallography Open Database"}, "values": {"stable_charges": null, "transition_levels": null, "formation_energy_with_fermi_level_at_valence_band_top_eV": null, "formation_energy_with_fermi_level_in_mid_gap_eV": null}, "ground_state": {"method": "r²SCAN+rVV10", "program": "our DFT code", "energy_above_hull_meV_per_atom": 73, "magnetic_order": "none"}, "notes_on_the_results": {"notes": ["Charges from +3 to −1 were calculated, in a supercell of 152 atoms whose images lie 10.8 Å apart. There, at one mean-value k-point, away from Γ, VASP relaxed twelve defect structures with PBEsol, and then, with r²SCAN+rVV10, the best at each charge that the defect held. A relaxation stops, often at its first step in the second functional, once it is predicted to gain under 4 meV more in the first or 8 meV in the second, and that gain is counted. One that runs out of steps may have up to 50 meV left. The size correction (after Kumagai and Oba) uses a static permittivity of 3.8 to 4.6 by axis. Of two sites it is on the one that is lowest at a charge of +1, by 0.05 eV in PBEsol. Its other charges were started only there, and on another site its levels may differ. Of the eight sites that H has, only three were calculated.", "The band edges are HSE06's, by our DFT code, 6.3 eV apart. Aligned by the mean electrostatic potential, HSE06's valence-band top lies 0.82 eV below r²SCAN+rVV10's, and its conduction-band bottom 0.46 eV above r²SCAN+rVV10's, whose gap is 4.98 eV with the supercell's settings. Unless it is said below, a deep level stays put while those edges move, so its depth changes by that edge's shift.", "The defect's levels aren't settled, since at a charge of +2 and 0 a run didn't finish or didn't settle.", "The study goes on without counting those runs of the defect, so none of the numbers below is settled. That leaves no calculated state at a charge of +2, though one there may be stable. It may lie far lower, so any formation energy below may be far too high, and any charge beyond those that were calculated is a guess. As the Fermi level rises through the gap, the defect's charge goes from 0 to −1. (0/−1) lies 2.13 eV above the valence-band top and 4.14 eV below the conduction-band bottom.", "At a charge of 0, with one unpaired electron and 81% of the atoms' spin on one O, its nearest O (at first 0.98 Å away) moves about 0.8 Å outwards. At a charge of −1, one H atom nearby moves 1.4 Å, to lie between two empty sites, and then has 2 O at 1.16 to 1.26 Å.", "Formation energy, not settled: 1.76 eV with the Fermi level in mid-gap (2.77 eV at the valence-band top and −1.37 eV at the conduction-band bottom), with a chemical potential, counted from the element at 0 K, of −0.35 eV for H, in equilibrium with elemental C, solid H₂O from the Materials Project, solid CdCO₃ from the Materials Project and solid Cd(OH)₂ from the Materials Project. By these energies the crystal can't form from H₂ and O₂ at 1000 K and 1 bar (−0.71 eV for H and −1.10 eV for O), so, of the growths that its competing phases allow, the one that needs the least of those gases is taken, whether or not it is the best. Where the energy is below zero, the defect would form until it had moved the Fermi level. These energies put the crystal 73 meV per atom above its competing phases of other formulas, so it is taken as level with them, which narrows the chemical potentials' range or fixes them.", "At a charge of 0 the defect can capture an electron from the conduction-band bottom, which frees 4.14 eV. Its luminescence isn't settled, since its levels aren't, so these numbers are only for information. The atoms then move, by 6.6 amu^½ Å in mass-weighted distance, and give 1.69 eV to phonons, so the emission peaks at 2.45 eV. Of that relaxation, 0.30 eV is the correction for the cell's size, mostly for the ions' polarisation beyond it. The motion and its forces are only those within the cell. By the forces that set off that motion, the phonons' mean energy is 87 meV, and so the Huang–Rhys factor is 19. That makes the band 0.90 eV wide at half its height in the cold, and 0.94 eV at 300 K. The two states' parabolas cross 0.89 eV up, which is the classical barrier to capture without light. Any error in HSE06's gap passes into these energies.", "At a charge of +2 and 0 at least one starting structure didn't settle, or rearranged the whole cell, and is left out. It didn't settle on every site, so a lower one may have been missed."], "on_the_method": {"known_error": "This sort of defect wasn't checked systematically, but donors' levels deeper than 0.1 eV were 0.4 eV from measured ones on average, and anion vacancies' 0.6 eV; formation energies were 0.5 eV off for Schottky and Frenkel pairs, nearly all in halides, and a like calculation of neutral oxygen vacancies was 0.8 eV off."}}, "run_times": {"this_property": ["Our DFT code, r²SCAN single point, 2 runs (76 atoms): 9 s (16 k-points) and 22 s (60 k-points) on 16 vCPUs (AMD EPYC).", "Our DFT code, r²SCAN single point with band energies, 3 runs (76 atoms): from 13 s (16 k-points, bands at 23 k-points) to 38 s (16 k-points, bands at 47 k-points) on 16 vCPUs (AMD EPYC), summing to 68 s.", "Our DFT code, HSE06 single point with band energies (76 atoms, 8 k-points, bands at 2 k-points): 2.5 min on 32 vCPUs (AMD EPYC).", "Our DFT code, r²SCAN DFPT Γ-point phonons, permittivity and Born charges with their ground state (76 atoms, 16 k-points, further k-points of its own for the field's response): 5.5 min on 16 vCPUs (AMD EPYC).", "pydefect, finite-size charge corrections, 13 runs: 2 to 4 s each on 4 vCPUs, summing to 36 s.", "Its runs, timed or not, include those on the perfect crystal, and any on an element, but not those behind its hull of competing phases."]}}